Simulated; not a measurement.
{"capacitor": "A film of wurtzite Al₀.₆₇Sc₀.₃₃N (0001), 8 cation planes thick, at the polar bulk's lattice, between Ti(0001) electrodes", "model": "It's a periodic stack at 0 K, which starts as one domain with abrupt, coherent interfaces, though the search may move their outermost anions. One slab of the electrode joins the film's top to the next image's bottom, which shorts the capacitor. The cell's area is 27.6 Å², each plane has 3 of the film's cations, and the electrodes are strained onto it. The alloy is one ordered arrangement, with the same composition in every layer, and its rarer cations in zigzag chains of neighbours across the film, so its gap can differ from a random alloy's. Unless a change is named, the film starts stoichiometric, in whole bilayers. Polarisation is counted from the flat, layered form's, so it points to the metal-polar face.", "method": "Plane-wave PAW DFT in VASP 6.6.1 at 520 eV, with 6 irreducible k-points, Gaussian smearing of 0.15 eV and no spin. For each face the learned potential PET-MAD proposed structures, from a basin-hopping search of the registry and the outermost atoms' places, at one orientation of the electrode. Where it found several low ones, they were ranked by three DFT steps each, in a film of 6 cation planes whose middle was held as in the bulk. The whole stack's atoms and its third cell vector were then relaxed in r²SCAN+rVV10, with PET-MAD proposing the steps. Every other method is a single point on that structure. A barrier is the distance from the Fermi level to the film's band edge, extrapolated to its outermost cations along the straight line of the electrostatic potential at its middle's atoms, whose slope is the field. In a polar (001) fluorite that line is fitted with a tail from each face, which falls to 31% a plane, so its field is the one that the middle would have without the faces' distortions. r²SCAN+rVV10's edges are those of a crystal that repeats the film's middle, on a Γ-centred mesh and without spin–orbit coupling. Each other method's edges are those, moved by its difference from r²SCAN+rVV10 in the bulk. r²SCAN+rVV10, PBEsol, LDA and RPBE, whose gaps are too small, are each self-consistent in the whole stack, as is TASK, whose gap is wider. The values with HSE06's edges keep r²SCAN+rVV10's potential and Fermi level in the stack. The polarisation is the Berry phase of the crystal that repeats the middle, and the displacement field adds the electrons' response to the film's field, by PBEsol's optical permittivity. A layer's offset is null where it lacks a fifth or more of the bulk's anions. A contact is a pair within 1.2 times the sum of its covalent radii, and isn't a bond where anions lie between two metals.", "known_errors": "These ideal interfaces miss our marks against measured ones, which are rough, oxidised and full of defects. Our 52 barriers with HSE06's edges are a mean of 0.6 eV (28%) off, counting three that we couldn't calculate as wholly wrong, and their changes between electrodes 0.47 eV (94%), with 71% of signs right. In GaN the Fermi level always came out too near the valence band, by up to 1.2 eV. In our own tests, HSE06 in the whole stack differed from its edges alone by a mean of 0.15 eV, and by up to 0.7 (25%). An electrode twice as thick moved two stacks' barriers by up to 0.07 eV (3%), and Quantum ESPRESSO matched VASP's PBEsol barriers to a mean of 0.01 eV (under 1%). The barriers' changes on switching also miss our mark. Eight are a mean of 0.7 eV (130%) from measured ones, which is worse than guessing no change. SrRuO₃'s screening length on BaTiO₃ is 2.1 and 3.4 times two measured ones. An electrode twice as thick moved two stacks' changes by 0.05 eV (14 and 10%). Faces of nearly the same energy can have very different barriers, and the search can miss a lower one. Between HfO₂, Hf₀.₅Zr₀.₅O₂ and ZrO₂ on one electrode, beyond the usual shift between those films, 30% of the barriers differed by over 0.25 eV (14% of their mean), and the worst by 2.5 eV, which can reverse the change on switching. So such a difference may come from the face that was found, and not from the film or electrode.", "numerical_checks": "The relaxation took 5 DFT points, and left a largest force of 0.024 eV/Å. A single point with spin ended with moments of up to 0.43 µB, on Ti, and an energy 0.040 eV a cell lower. A finer k-mesh moves PBEsol's barriers by up to 0.018 eV (0.7% of its gap), and the voltage across the film from 0.208 to 0.227 V (by 9%). Spin moves r²SCAN+rVV10's barriers by up to 0.002 eV (0.1% of its gap), and the voltage across the film from 0.277 to 0.274 V (by 1%).", "doubts": ["Some of these results are doubtful; see the notes after them."], "the_film's_bulk": {"lattice": "stress-free", "atoms_in_its_cell": 12, "that_cell's_r²SCAN+rVV10_edges_A": [5.636, 5.657, 4.96], "angles_deg": [90.0, 90.0, 119.9], "gaps_eV": {"r²SCAN+rVV10": 3.28, "PBEsol": 2.8, "LDA": 2.75, "RPBE": 2.94, "TASK": 3.93, "HSE06": 4.2}, "the_polar_phase's_r²SCAN+rVV10_polarisation_across_the_film_uC_per_cm2": 106.3, "its_PBEsol_optical_permittivity": 5.7}, "the_electrodes": {"crystal": "hcp Ti", "face": "Ti(0001)", "r²SCAN+rVV10_bulk_a_b_c_A": [2.927, 2.927, 4.626], "principal_strains_to_fit_the_film_percent": [-3.2, -3.7], "atomic_planes": 6, "atoms_in_its_first_plane": {"Ti": 4}}, "on_switching": {"about": "The downward state is the upward one inverted. Each polarity has its own lowest interfaces, so these include any change in their bonding or registry, which a real electrode may not follow. The effective screening length is ε₀ times the barrier's change over the displacement field's, and is negative where that bonding outweighs the imperfect screening.", "either_electrode": {"electron_barrier_with_the_polarisation_pointing_away_less_towards_it_eV": {"r²SCAN+rVV10": -0.28, "PBEsol": -0.21, "LDA": -0.2, "RPBE": -0.22, "TASK": -0.29, "the_methods_agree_in_sign": "yes", "PBEsol_on_a_finer_k-mesh": -0.23, "r²SCAN+rVV10_with_spin": -0.27}, "r²SCAN+rVV10_effective_screening_length_A": -0.011}}, "polarised_upwards": {"outcome": "It stays polar, with 101% of the bulk's polarisation across its middle.", "between_the_outermost_cation_planes_A": 17.4, "barriers_at_the_bottom_and_top_eV": {"HSE06's edges on r²SCAN+rVV10's line-up": {"for_electrons": [1.19, 1.47], "for_holes": [2.96, 2.69]}, "r²SCAN+rVV10": {"for_electrons": [0.85, 1.13], "for_holes": [2.39, 2.11]}, "PBEsol": {"for_electrons": [0.65, 0.86], "for_holes": [2.11, 1.9]}, "LDA": {"for_electrons": [0.6, 0.8], "for_holes": [2.11, 1.91]}, "RPBE": {"for_electrons": [0.75, 0.98], "for_holes": [2.14, 1.92]}, "TASK": {"for_electrons": [1.16, 1.46], "for_holes": [2.72, 2.43]}, "PBEsol_on_a_finer_k-mesh": {"for_electrons": [0.63, 0.86], "for_holes": [2.12, 1.9]}, "r²SCAN+rVV10_with_spin": {"for_electrons": [0.85, 1.13], "for_holes": [2.39, 2.11]}}, "upward_field_in_the_film_MV_per_cm": {"r²SCAN+rVV10": 1.6, "PBEsol": 1.2, "LDA": 1.1, "RPBE": 1.3, "TASK": 1.7}, "r²SCAN+rVV10_in_the_middle": {"upward_polarisation_of_its_structure_at_no_field_uC_per_cm2": 107.4, "upward_displacement_field_uC_per_cm2": 108.2, "strain_across_the_film_percent": -0.1}, "r²SCAN+rVV10_cation_planes_from_the_bottom": {"height_A": [0.0, 2.51, 5.01, 7.51, 9.98, 12.44, 14.99, 17.4], "cations'_offset_above_their_layer's_anions_A": [2.44, 0.5, 0.52, 0.51, 0.5, 0.5, 0.57, -2.29], "that_offset_in_the_bulk_A": [0.5, 0.5, 0.5, 0.5, 0.5, 0.5, 0.5, 0.5], "states_at_the_Fermi_level_per_eV_and_cation": [0.099, 0.0097, 0.0011, 0.0003, 0.00058, 0.0056, 0.033, 0.12], "cations'_mean_Bader_charge_e": [0.59, 2.22, 2.22, 2.22, 2.23, 2.23, 2.02, 0.01]}, "r²SCAN+rVV10_interfaces": {"bottom": {"outermost_cations_to_the_electrode's_first_plane_A": 2.44, "that_plane's_buckling_A": 1.85, "outermost_non-metals'_heights_beyond_those_cations_A": {"N": [1.72, 2.39, 3.19]}, "contacts_from_the_film_to_the_electrode": [{"pair": "N–Ti", "per_nm2": 54.3, "shortest_and_mean_A": [1.97, 2.08]}, {"pair": "Al–Ti", "per_nm2": 21.7, "shortest_and_mean_A": [2.55, 2.81]}, {"pair": "Sc–Ti", "per_nm2": 21.7, "shortest_and_mean_A": [2.87, 3.26]}], "this_face_has_reacted": "The electrode took 3 of the film's N in each cell, against 3 of its cations in a plane.", "Bader_charge_of_the_electrode's_nearer_half_e_per_nm2": 20.48, "outermost_non-metals'_mean_Bader_charges_e": {"N": -1.81}, "search": "PET-MAD relaxed 192 structures, and DFT tried 4. In J/m² over the chosen one they had 0.13, 0.00, 0.25, 0.26 in r²SCAN+rVV10, roughly, and -0.01, 0.00, 0.09, 0.23 on PET-MAD."}, "top": {"outermost_cations_to_the_electrode's_first_plane_A": 2.33, "that_plane's_buckling_A": 2.01, "outermost_non-metals'_heights_beyond_those_cations_A": {"N": [1.56, 2.28, 3.03]}, "contacts_from_the_film_to_the_electrode": [{"pair": "N–Ti", "per_nm2": 54.3, "shortest_and_mean_A": [2.0, 2.09]}, {"pair": "Al–Ti", "per_nm2": 21.7, "shortest_and_mean_A": [2.59, 2.92]}, {"pair": "Sc–Ti", "per_nm2": 25.3, "shortest_and_mean_A": [2.94, 3.23]}], "this_face_has_reacted": "The electrode took 3 of the film's N in each cell, against 3 of its cations in a plane.", "Bader_charge_of_the_electrode's_nearer_half_e_per_nm2": 16.72, "outermost_non-metals'_mean_Bader_charges_e": {"N": -1.94}, "search": "Of 192 structures relaxed on PET-MAD, no other was distinct and low enough to try in DFT."}}, "r²SCAN+rVV10_structure": {"formula": "N24Sc8Al16Ti24", "cell_A": [[5.636, 0.0, 0.0], [-2.818, 4.905, 0.0], [0.292, 3.43, 35.404]], "atoms_x_y_z_A": "Ti 5.21 0.56 -8.73; Ti 3.73 2.91 -7.75; Ti 1.03 2.93 -7.68; Ti 2.42 0.37 -6.81; Ti 5.34 0.11 -6.20; Ti -0.58 2.81 -5.32; Ti 2.32 2.50 -4.86; Ti 3.61 0.03 -4.18; Ti 0.70 0.15 -3.51; N 2.42 1.45 -3.19; Ti -1.17 2.28 -2.49; N 4.55 0.21 -2.39; Ti 1.86 3.05 -2.09; N -1.86 3.96 -1.72; Ti 2.66 0.11 -1.66; Sc -0.12 0.22 -0.29; Al 0.38 3.15 0.12; Al 2.95 1.86 0.18; N 0.27 3.17 1.98; N 0.00 0.10 2.02; N 3.08 1.91 2.03; Sc 2.08 0.08 2.38; Al -0.77 1.73 2.57; Al 2.05 3.37 2.57; N -0.83 1.86 4.45; N 1.98 3.25 4.45; N 2.19 0.10 4.58; Sc 0.13 0.10 5.00; Al 3.01 1.77 5.01; Al 0.19 3.34 5.02; N 0.27 3.23 6.90; N 3.08 1.87 6.90; N 0.05 0.10 7.17; Sc 2.15 0.10 7.48; Al -0.78 1.80 7.52; Al 2.04 3.31 7.52; N -0.87 1.91 9.40; N 1.95 3.20 9.40; N 2.22 0.10 9.64; Sc 0.09 0.10 9.85; Al 0.19 3.31 10.04; Al 3.01 1.80 10.04; N 0.26 3.20 11.92; N 3.08 1.90 11.93; N 0.00 0.10 11.96; Sc 2.07 0.10 12.32; Al -0.77 1.73 12.50; Al 2.05 3.37 12.50; N -0.81 1.81 14.41; N 2.00 3.30 14.41; N 2.19 0.10 14.44; Al 2.99 1.75 14.88; Al 0.15 3.36 14.89; Sc 0.21 0.10 15.20; Al 1.76 2.64 17.14; Al -1.03 2.53 17.35; Sc 2.90 0.16 17.69; Ti -2.80 4.90 18.70; N -1.10 3.70 18.96; Ti 0.83 2.87 19.55; N 3.79 0.02 19.68; Ti 3.86 2.06 19.95; N 0.24 1.18 20.42; Ti 1.96 0.03 20.71; Ti 1.97 4.61 21.42; Ti 0.28 2.19 22.16; Ti 2.99 2.07 22.74; Ti -1.45 4.55 23.62; Ti 1.20 4.44 23.97; Ti -0.23 1.90 24.79; Ti 2.62 1.57 25.35; Ti 2.73 4.34 26.08"}}, "notes_on_the_results": {"doubts": ["In this stack, the bottom electrode's planes 1, 2, 3 and 4, counted from the film, rearranged, with atoms up to 1.0 Å (rms) from its crystal's sites.", "In this stack, the top electrode's planes 1, 2, 3 and 4, counted from the film, rearranged, with atoms up to 1.0 Å (rms) from its crystal's sites.", "In this stack, the bottom face reacted in the search and isn't abrupt, as the electrode took 3 of the film's N in each cell, against 3 of its cations in a plane.", "In this stack, the top face reacted in the search and isn't abrupt, as the electrode took 3 of the film's N in each cell, against 3 of its cations in a plane."]}, "run_times": ["r²SCAN+rVV10 relaxation of the film's bulk crystal in VASP (12 atoms): 1,844 s on 32 vCPUs (AMD EPYC).", "r²SCAN+rVV10, PBEsol, LDA, RPBE, TASK band edges of the film's bulk crystal in VASP (12 atoms): 82 s on 32 vCPUs (Intel Xeon).", "HSE06 band edges of the film's bulk crystal in VASP (12 atoms): 927 s on 32 vCPUs (AMD EPYC).", "r²SCAN+rVV10 Berry phases and PBEsol optical permittivity of the film's bulk crystal in VASP (12 atoms): 672 s on 32 vCPUs (AMD EPYC).", "r²SCAN+rVV10 relaxation of an electrode's bulk crystal in VASP (2 atoms): 327 s on 16 vCPUs (AMD EPYC).", "search for an interface's structure with the learned potential PET-MAD, 2 runs (48 atoms): 191 to 202 s each on 32 vCPUs (AMD EPYC, Intel Xeon).", "first relaxation of a capacitor with the learned potential PET-MAD, 5 runs (60 to 72 atoms): 18 to 25 s each on 8 vCPUs (AMD EPYC, Intel Xeon).", "r²SCAN+rVV10 relaxation of a capacitor in VASP, with steps from PET-MAD, 5 runs (60 to 72 atoms): 1,115 to 1,772 s each on 32 vCPUs (AMD EPYC, Intel Xeon).", "r²SCAN+rVV10 single point of a capacitor in VASP, with Bader charges by critic2 (72 atoms): 585 s on 32 vCPUs (AMD EPYC).", "PBEsol, LDA, RPBE single points of a capacitor in VASP (72 atoms): 738 s on 32 vCPUs (AMD EPYC).", "PBEsol single point of a capacitor in VASP (72 atoms): 674 s on 32 vCPUs (AMD EPYC).", "r²SCAN+rVV10 single point of a capacitor with spin in VASP (72 atoms): 1,575 s on 32 vCPUs (AMD EPYC).", "TASK single point of a capacitor in VASP (72 atoms): 877 s on 32 vCPUs (Intel Xeon).", "r²SCAN+rVV10 band edges and Berry phase of a crystal that repeats the film's middle in VASP (12 atoms): 90 s on 32 vCPUs (Intel Xeon)."]}